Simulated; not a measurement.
{"formula": "KAlW2O8", "space_group": "P-3m1", "property": "Bader charges", "method": {"name": "r²SCAN, with Bader's analysis of the density", "program": "our DFT code", "known_error": "In our tests on over 100 crystals, our DFT code's and VASP's mean charges of an element differed by 0.01 e in the median, and by about 0.3 e at most, in perchlorates, where our DFT code's match a calculation with all the electrons."}, "notes": ["Sites are numbered by element in the order of the structure's list, and are given only where an element's atoms differ by 0.05 e or more.", "A Bader charge is not an oxidation state: in a salt it's usually smaller, and in an alloy it also counts how the atoms share the space.", "Our own script averages the atoms' charges, and gives any maximum of the density on a bond between two like atoms of a non-metal or metalloid to those atoms.", "The values leave out spin–orbit coupling.", "The remaining notes are on the crystal's structure and ground state.", "In a wide-gap oxide of Ti, V, Nb, Ta, Mo or W, the gap in r²SCAN is typically 0 to 15% below the measured edge of absorption, by our tests."], "structure": {"cell": {"a": 5.571, "c": 7}, "sites": [["K", "1a", 0, 0, 0], ["Al", "1b", 0, 0, 0.5], ["W", "2d", "1/3", "2/3", 0.2612], ["O", "2d", "1/3", "2/3", 1.0126], ["O", "6i", 0.1576, 0.8424, 0.341]], "relaxed_in": "r²SCAN", "starting_structure": "a calculated one from the Open Quantum Materials Database"}, "values": {"mean_charges_e": {"K": 0.89, "Al": 2.62, "W": 2.99, "O": -1.19}, "charges_of_unlike_sites_e": {"O1": -1.03, "O2": -1.24}, "mean_basin_volumes_Å3": {"K": 18.8, "Al": 3.2, "W": 11.8, "O": 17.3}}, "ground_state": {"method": "r²SCAN", "program": "our DFT code", "energy_above_hull_meV_per_atom": 11, "magnetic_order": "none"}, "notes_on_the_results": {"notes": ["The basins leave out 2% of the cell, where the density is under 0.001 electrons per bohr³."]}, "run_times": {"this_property": ["Our DFT code, r²SCAN single point with Bader charges (12 atoms, 288 k-points): 21 s on 4 vCPUs (AMD EPYC)."]}}